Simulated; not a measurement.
{"formula": "La3Rh2Au4", "space_group": "C2/m", "property": "optical response and colour of a metal", "method": {"name": "r²SCAN", "program": "dft", "known_error": "In our tests on 21 metals, its reflectance near 633 nm missed the measured one by 4 percentage points in the median, but by 19 to 28 in copper, TiN and AuAl₂, and in an earlier test by 38 in VN."}, "notes": ["The spectrum is that of independent particles, without local fields or spin–orbit coupling. The free electrons' damping isn't calculated, but taken as 0.1 eV. The transitions between bands are smeared by 0.1 eV, and their lifetimes, which would smooth peaks and dips, are left out.", "A reflectance is a flat surface's at normal incidence, and the colour is that of its mirror reflection in daylight. They and ε are means over polarisations. The film is free-standing and has that mean ε, and the sunlight is AM1.5G. The sphere is far smaller than the wavelength, and a value for a range is a mean over photon energy.", "r²SCAN puts the filled d bands of Au too high, so any transitions from them begin too low, in a true metal by some tenths of an eV. r²SCAN misplaces the f levels of La, so the transitions from or to them are unreliable.", "The lowest plasmon is taken as the first energy at which ε₁ rises through zero with an ε₂ under 2, or under 5 if that zero is sharp. The strongest peak of energy loss can lie far higher. Over 8 eV ε₁ often grazes zero, so the plasmon can be many eV wide, and another zero could have counted. Its energy hasn't been tested against measurement."], "structure": {"cell": {"a": 10.187, "b": 4.674, "c": 9.411, "beta": 111.04}, "sites": [["La", "2a", 0, 0, 0], ["La", "4i", 0.375, 0, 0.3042], ["Rh", "4i", 0.3879, 0, 0.7098], ["Au", "4i", 0.127, 0, 0.4521], ["Au", "4i", 0.2863, 0, 0.9378]], "relaxed_in": "r²SCAN", "starting_structure": "a calculated one from the Alexandria database"}, "values": {"unscreened_plasma_energy_of_free_electrons_eV": 2.98, "least_unscreened_plasma_energy_over_polarisations_eV": 2.58, "polarisation_of_plasmon_and_onset": "in the direction in which the crystal conducts best", "lowest_plasmon_eV": 10.91, "interband_onset_eV": null, "reflectance_percent": {"450 nm": 44, "550 nm": 52, "633 nm": 53, "650 nm": 53}, "permittivity_at_633_nm": {"ε1": 1.1, "ε2": 18}, "interband_ε2": {"0.5 eV": 47, "0.75 eV": 41, "1 eV": 27, "1.25 eV": 26, "1.5 eV": 23, "2 eV": 18, "3 eV": 10, "5 eV": 8.4}, "colour_CIELAB": {"L*": 77, "a*": -2, "b*": 7, "C*": 7}, "sunlight_absorbed_by_an_opaque_piece_percent": 46, "daylight_through_a_10_nm_film_percent": 27, "width_of_hyperbolic_range_eV": 0.0, "absorption_of_a_small_sphere_in_water_um2_per_um3": {"400 to 700 nm": 19, "700 to 1350 nm": 5.7}, "mean_interband_ε2_from_800_to_2500_nm": 32}, "ground_state": {"method": "r²SCAN", "program": "dft", "energy_above_hull_meV_per_atom": 94, "magnetic_order": "none"}, "notes_on_the_results": {"notes": ["The free electrons' plasma energy is 2.98 eV (3.3 along b, 3.0 at 25° from a and 2.6 at 46° from c). The plasmon is given for light polarised in the direction in which the crystal conducts best. That polarisation's ε₁ first rises through zero at 1.12 eV, but with an ε₂ of 28 that is too damped to count as a plasmon. The lowest zero that is sharp, or has little loss, is the plasmon at 10.91 eV.", "For light polarised in the direction in which the crystal conducts best, the ε₂ of the transitions between bands is already over 1 at 0.3 eV, the lowest energy that is looked at, so no onset is given. A clear window, in which it stays under 1 just above the plasmon, is looked for only where the plasmon lies under 5 eV.", "At 633 nm, by axis, ε is −5.7 + 13i along b, 2.2 + 19i nearly perpendicular to the ab plane and 6.9 + 21i at 5° from a. Depending on the polarisation, the reflectance runs from 50 to 57%, a contrast of 7 points.", "The absorption of a small sphere of it in water has no strong, clear peak between 0.5 and 5 eV, but rises to 57 μm² per μm³ by 5 eV. The sphere's plasmon needs ε₁ near −3.5 and a small ε₂.", "From 2.66 eV to 3.89 eV, ε₁ is negative for one polarisation and positive for another, and that is the widest of several such stretches. But to count as hyperbolic it has to be larger in size than ε₂ in both, and no such range is 0.05 eV wide. Within that stretch it comes nearest at 3.08 eV, where ε is −2.1 + 11i at 13° from c and 2.5 + 9.9i along b."]}, "run_times": {"this_property": ["r²SCAN single point with independent-particle optics (9 atoms, 288 k-points, 144-point k-mesh for the optics, 178 bands, k·p interpolation between the k-points): 3.5 min on 4 vCPUs (Intel Xeon)."]}}